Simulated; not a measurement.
{"formula": "La3Cu4Si4", "space_group": "Immm", "property": "orbital make-up of the electronic states", "method": {"name": "r²SCAN, with Löwdin's projections of the states", "program": "our DFT code", "known_error": "In our tests on 61 crystals, our DFT code and VASP agreed within 0.05 eV on a centre and 1 point on a share nine times in ten, but another choice of orbitals often changes a share by 10 to 60% of itself, and typically moves a centre by 0.1 eV, or by 0.3 for an early metal's d and 0.7 for a metal's p."}, "notes": ["Our DFT code projects the states on free atoms' orbitals, made orthogonal by Löwdin's method, and our own script averages over energy, so counts and shares are approximate.", "A shell's centre is the mean energy of the middle 80% of its filled states, over all its element's atoms, and its marks are the means around their 10% and 90% points. Its count includes its share of the bonds, so a formally empty shell has one too.", "Energies are from the Fermi level, and states are counted down to −12 eV, or −17 for La 5d and Si 3p. A shell may have gaps between its marks, so its centre is a mean and needn't be a level. Weight in a distant band can pull a mark far out, and the centre too.", "Densities of states are of both spins, and are converged to about 5%, except beside narrow peaks and in dips. Those at the Fermi level are averaged over about 0.1 eV, so beside a steep edge they take in its tail.", "The rest of the states lies in shells that aren't named, such as most elements' outer s, or in no orbital, as between the atoms. Most metals' empty p shells aren't projected on, so their neighbours' counts and shares take in part of that weight.", "The d shell of La is wide enough to take in part of the neighbours' states, so its weight in the filled states and at the Fermi level can be too high.", "The f shell of La is empty in the free atom, so its count is mixed in from other states, and its weight in the filled states and at the Fermi level depends much on the projection."], "caution": "The crystal's structure or ground state is in some doubt; see the notes after the results.", "structure": {"cell": {"a": 4.189, "b": 4.272, "c": 23.859}, "sites": [["La", "2a", 0, 0, 0], ["La", "4j", 0.5, 0, 0.1527], ["Cu", "4i", 0, 0, 0.2498], ["Cu", "4j", 0.5, 0, 0.4025], ["Si", "4i", 0, 0, 0.4492], ["Si", "4j", 0.5, 0, 0.3025]], "relaxed_in": "r²SCAN", "starting_structure": "a calculated one from the Alexandria database"}, "values": {"filled_shells": {"La 5d": {"electrons_per_atom": 2.3, "centre_eV": -2.41, "lower_mark_eV": -7.3, "upper_mark_eV": -0.3}, "La 4f": {"electrons_per_atom": 0.2, "centre_eV": -1.87, "lower_mark_eV": -5.0, "upper_mark_eV": -0.3}, "Cu 3d": {"electrons_per_atom": 9.7, "centre_eV": -3.4, "lower_mark_eV": -4.2, "upper_mark_eV": -2.4}, "Si 3p": {"electrons_per_atom": 3.2, "centre_eV": -2.63, "lower_mark_eV": -6.0, "upper_mark_eV": -0.6}}, "states_at_the_fermi_level_per_eV_per_atom": 0.39, "mean_states_per_eV_per_atom_in_ranges_from_the_fermi_level": {"−1.5 to 0 eV": 0.63, "−0.3 to 0 eV": 0.43, "0 to 0.3 eV": 0.35, "0 to 1.5 eV": 0.33}, "shares_at_the_fermi_level_percent": {"La 5d": 46, "Si 3p": 26, "Cu 3d": 10, "La 4f": 4, "the rest": 13}, "states_at_the_fermi_level_per_eV_per_atom_of_its_element": {"La 5d": 0.67, "La 4f": 0.063, "Cu 3d": 0.1, "Si 3p": 0.29}}, "ground_state": {"method": "r²SCAN", "program": "our DFT code", "energy_above_hull_meV_per_atom": 0, "magnetic_order": "none"}, "notes_on_the_results": {"notes": ["Within 1.5 eV of the Fermi level the density of states, per eV and atom and averaged over about 0.1 eV, is highest (0.76) at −1.10 eV. Within 1.5 eV of the Fermi level it is lowest (0.18) at +1.30 eV.", "The remaining notes are on the crystal's structure and ground state.", "Learned potentials relaxed some other structures of this formula and put them higher, and DFT didn't calculate them, so one may still be lower."]}, "run_times": {"this_property": ["Our DFT code, r²SCAN single point with density of states (11 atoms, 9×9×9 k-mesh, 16×16×16 k-mesh for the density of states): 67 s on 16 vCPUs (AMD EPYC)."]}}